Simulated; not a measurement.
{"series": "Permittivity and gap: rutile TiO₂ with 1 Si for Ti in 8 formula units, as a (hkl) film at +2% biaxial strain", "what_changes": "the film's plane", "about": "These values are gathered from the members' own records, and the series may have further members that aren't given here. A pair of members is compared in the methods that have both. The methods disagree on it if two put it in opposite orders, each by more than any stated margin, and it's otherwise too close to tell if one is within that margin. Signs are counted likewise. A percentage is null where the mean size is within the margin. Agreement between methods doesn't show that they're right.", "quantities": [{"quantity": "1000 over the static permittivity normal to the film", "methods_and_checks": ["DFT in VASP at 0 K, in small ordered cells, from structures that the learned potential PET-MAD proposed. Each functional has its own relaxations. A ferroelectric cell's permittivity is that of one frozen domain. So a dopant or strain that makes it more polar can lower it here, and yet raise it at room temperature, by bringing the Curie point nearer. No such permittivity has a check against measurements. Of the checks against measurements that bear on such cells, r²SCAN+rVV10 passed 1 and missed 4, as the members' records say. It missed the check of changes with doping and alloying. A doped cell is one arrangement in one shape of cell, either of which can decide the sign of a change. Undoped rutile TiO₂ is much too soft here. Its permittivity in r²SCAN+rVV10 is about 270 along a and 440 along c, against a measured 90 and 167 at room temperature, and 115 and 251 at 4 K (Samara and Peercy). So it probably turns polar too readily with strain or dopants. In PBEsol even the stress-free crystal distorts, by its vibration at (½, ½, ¼), which the real one doesn't."], "members": [{"member": "(001)", "note": "By formal charges, its ions' shifts give a polarisation in µC/cm² of 6 in r²SCAN+rVV10, 5 in PBEsol and 2 in the LDA. Its own record lists a doubt.", "r²SCAN+rVV10": 10.6, "PBEsol": 8.5, "LDA": 6.9}, {"member": "(110)", "note": "By formal charges, its ions' shifts give a polarisation in µC/cm² of 1.4 in r²SCAN+rVV10, 3.5 in PBEsol and 6.7 in the LDA. Its own record lists a doubt.", "r²SCAN+rVV10": 10.0, "PBEsol": 11.6, "LDA": 5.0}], "agreement": {"margin": 0.3, "all methods": {"on_each_member's_sign": {"agree": 2, "disagree": 0}, "on_each_pair's_order": {"agree": 0, "disagree": 1}}, "PBEsol against r²SCAN+rVV10": {"on_each_member's_sign": {"agree": 2, "disagree": 0}, "on_each_pair's_order": {"agree": 0, "disagree": 1}, "mean_difference": -0.25, "mean_absolute_difference_as_percent_of_the_mean_size": 18.0, "mean_absolute_difference_in_changes_between_members_as_percent_of_their_mean_size": 616.7}, "LDA against r²SCAN+rVV10": {"on_each_member's_sign": {"agree": 2, "disagree": 0}, "on_each_pair's_order": {"agree": 1, "disagree": 0}, "mean_difference": -4.35, "mean_absolute_difference_as_percent_of_the_mean_size": 42.2, "mean_absolute_difference_in_changes_between_members_as_percent_of_their_mean_size": 216.7}}}, {"quantity": "1000 over the mean static permittivity", "methods_and_checks": ["DFT in VASP at 0 K, in small ordered cells, from structures that the learned potential PET-MAD proposed. Each functional has its own relaxations. A ferroelectric cell's permittivity is that of one frozen domain. So a dopant or strain that makes it more polar can lower it here, and yet raise it at room temperature, by bringing the Curie point nearer. No such permittivity has a check against measurements. Of the checks against measurements that bear on such cells, r²SCAN+rVV10 passed 1 and missed 4, as the members' records say. It missed the check of changes with doping and alloying. A doped cell is one arrangement in one shape of cell, either of which can decide the sign of a change. Undoped rutile TiO₂ is much too soft here. Its permittivity in r²SCAN+rVV10 is about 270 along a and 440 along c, against a measured 90 and 167 at room temperature, and 115 and 251 at 4 K (Samara and Peercy). So it probably turns polar too readily with strain or dopants. In PBEsol even the stress-free crystal distorts, by its vibration at (½, ½, ¼), which the real one doesn't."], "members": [{"member": "(001)", "note": "By formal charges, its ions' shifts give a polarisation in µC/cm² of 6 in r²SCAN+rVV10, 5 in PBEsol and 2 in the LDA. Its own record lists a doubt.", "r²SCAN+rVV10": 11.2, "PBEsol": 9.5, "LDA": 7.7}, {"member": "(110)", "note": "By formal charges, its ions' shifts give a polarisation in µC/cm² of 1.4 in r²SCAN+rVV10, 3.5 in PBEsol and 6.7 in the LDA. Its own record lists a doubt.", "r²SCAN+rVV10": 5.5, "PBEsol": 4.8, "LDA": 4.6}], "agreement": {"margin": 0.3, "all methods": {"on_each_member's_sign": {"agree": 2, "disagree": 0}, "on_each_pair's_order": {"agree": 1, "disagree": 0}}, "PBEsol against r²SCAN+rVV10": {"on_each_member's_sign": {"agree": 2, "disagree": 0}, "on_each_pair's_order": {"agree": 1, "disagree": 0}, "mean_difference": -1.2, "mean_absolute_difference_as_percent_of_the_mean_size": 14.4, "mean_absolute_difference_in_changes_between_members_as_percent_of_their_mean_size": 17.5}, "LDA against r²SCAN+rVV10": {"on_each_member's_sign": {"agree": 2, "disagree": 0}, "on_each_pair's_order": {"agree": 1, "disagree": 0}, "mean_difference": -2.2, "mean_absolute_difference_as_percent_of_the_mean_size": 26.3, "mean_absolute_difference_in_changes_between_members_as_percent_of_their_mean_size": 45.6}}}, {"quantity": "the permittivity between fields of ±1 MV/cm normal to the film", "methods_and_checks": ["DFT in VASP at 0 K, in small ordered cells, from structures that the learned potential PET-MAD proposed. Each functional has its own relaxations. Of the checks against measurements that bear on such cells, r²SCAN+rVV10 passed none and missed 1, as the members' records say. A doped cell is one arrangement in one shape of cell, either of which can decide the sign of a change."], "members": [{"member": "(001)", "note": "Its own record lists a doubt.", "r²SCAN+rVV10": 93.9, "PBEsol": 116.0, "LDA": 140.0}, {"member": "(110)", "note": "The field switches it in every functional. Its own record lists a doubt.", "r²SCAN+rVV10": 199.0, "PBEsol": 218.0, "LDA": 183.0}], "agreement": {"margin": 5.5, "all methods": {"on_each_member's_sign": {"agree": 2, "disagree": 0}, "on_each_pair's_order": {"agree": 1, "disagree": 0}}, "PBEsol against r²SCAN+rVV10": {"on_each_member's_sign": {"agree": 2, "disagree": 0}, "on_each_pair's_order": {"agree": 1, "disagree": 0}, "mean_difference": 20.5, "mean_absolute_difference_as_percent_of_the_mean_size": 14.0, "mean_absolute_difference_in_changes_between_members_as_percent_of_their_mean_size": 2.9}, "LDA against r²SCAN+rVV10": {"on_each_member's_sign": {"agree": 2, "disagree": 0}, "on_each_pair's_order": {"agree": 1, "disagree": 0}, "mean_difference": 15.0, "mean_absolute_difference_as_percent_of_the_mean_size": 21.2, "mean_absolute_difference_in_changes_between_members_as_percent_of_their_mean_size": 59.1}}}, {"quantity": "the gap, in eV", "methods_and_checks": ["DFT in VASP at 0 K, in small ordered cells, from structures that the learned potential PET-MAD proposed. Each functional has its own relaxations, but for the hybrids and any G₀W₀, which are on the r²SCAN+rVV10 structures. Of the checks against measurements that bear on such cells, HSE06 passed 1 and missed none, as the members' records say. A doped cell is one arrangement in one shape of cell, either of which can decide the sign of a change."], "members": [{"member": "(001)", "note": "Its own record lists a doubt.", "r²SCAN+rVV10": 2.35, "PBEsol": 2.0, "LDA": 1.87, "HSE06": 3.55, "dielectric-dependent hybrid": 3.33}, {"member": "(110)", "note": "Its own record lists a doubt.", "r²SCAN+rVV10": 2.2, "PBEsol": 1.87, "LDA": 1.8, "HSE06": 3.42, "dielectric-dependent hybrid": 3.12}], "agreement": {"margin": 0.02, "all methods": {"on_each_member's_sign": {"agree": 2, "disagree": 0}, "on_each_pair's_order": {"agree": 1, "disagree": 0}}, "PBEsol against r²SCAN+rVV10": {"on_each_member's_sign": {"agree": 2, "disagree": 0}, "on_each_pair's_order": {"agree": 1, "disagree": 0}, "mean_difference": -0.34, "mean_absolute_difference_as_percent_of_the_mean_size": 14.9, "mean_absolute_difference_in_changes_between_members_as_percent_of_their_mean_size": 13.3}, "LDA against r²SCAN+rVV10": {"on_each_member's_sign": {"agree": 2, "disagree": 0}, "on_each_pair's_order": {"agree": 1, "disagree": 0}, "mean_difference": -0.44, "mean_absolute_difference_as_percent_of_the_mean_size": 19.3, "mean_absolute_difference_in_changes_between_members_as_percent_of_their_mean_size": 53.3}, "HSE06 against r²SCAN+rVV10": {"on_each_member's_sign": {"agree": 2, "disagree": 0}, "on_each_pair's_order": {"agree": 1, "disagree": 0}, "mean_difference": 1.21, "mean_absolute_difference_as_percent_of_the_mean_size": 53.2, "mean_absolute_difference_in_changes_between_members_as_percent_of_their_mean_size": 13.3}, "dielectric-dependent hybrid against r²SCAN+rVV10": {"on_each_member's_sign": {"agree": 2, "disagree": 0}, "on_each_pair's_order": {"agree": 1, "disagree": 0}, "mean_difference": 0.95, "mean_absolute_difference_as_percent_of_the_mean_size": 41.8, "mean_absolute_difference_in_changes_between_members_as_percent_of_their_mean_size": 40.0}}}]}